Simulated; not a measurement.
{"formula": "Ba3SrMg4F16", "space_group": "Cm", "property": "Seebeck coefficient against doping and temperature", "of": {"carriers": "electrons"}, "method": {"name": "Boltzmann equation at a constant relaxation time, on r²SCAN's bands with spin–orbit coupling", "program": "The DFT code and BoltzTraP2 26.3.1", "known_error": "In our only tests with gaps over 1 eV in r²SCAN, on three oxides and TiCoSb, whose gaps reach 2.2 eV, it fell short of all 14 measured coefficients, typically by a third. Our checks add no k-points between the lines that a note describes, so a value can occasionally be off by several times what they show, above all where many bands cross near an edge, as in a supercell."}, "notes": ["Each mass is that of one parabolic band with as many electrons and the same conductivity or Seebeck coefficient.", "The values without an axis are for grains of all orientations side by side. In so low a symmetry the axes are the conductivity's principal ones, which are found anew at each doping and temperature.", "While one sign of carrier conducts, the coefficient depends on how the relaxation time changes with energy, and not on its length. The second set of values has scattering in proportion to the density of states, which in doped crystals missed measurements by more, nearly always falling short, and sometimes had the wrong sign.", "The highest power factor is sought among the dopings of 10¹⁷ to 10²¹ per cm³ that give the coefficient the carriers' own sign, and leave the Fermi level within 0.5 eV of the gap.", "Doping only moves the Fermi level in the static crystal's bands, which is crude at 10²¹ per cm³. Phonon drag and polarons are left out, and whether the crystal can be so doped or so heated isn't calculated.", "The remaining notes are on the crystal's structure and ground state.", "The gap of a halide in r²SCAN is typically 25 to 35% too narrow, by our tests."], "caution": "Some of these results are doubtful; see the notes after them.", "values": {"net_doping_per_cm3": [1e+18, 1e+19, 1e+20, 1e+21], "seebeck_coefficient_microvolt_per_K": {"300 K": [-417, -226, -75, null], "600 K": [-507, -311, -134, null], "900 K": [-560, -363, -177, null]}, "seebeck_coefficient_with_scattering_by_density_of_states_microvolt_per_K": {"300 K": [-373, -184, -49, null], "600 K": [-460, -265, -95, null], "900 K": [-510, -314, -132, null]}, "seebeck_coefficient_by_axis_microvolt_per_K": {"best conducting": {"300 K": [-418, -226, -75, null], "600 K": [-508, -312, -134, null], "900 K": [-561, -364, -178, null]}, "second": {"300 K": [-417, -225, -75, null], "600 K": [-507, -311, -134, null], "900 K": [-559, -362, -176, null]}, "third": {"300 K": [-417, -225, -75, null], "600 K": [-507, -311, -134, null], "900 K": [-560, -363, -177, null]}}, "conductivity_over_relaxation_time_1e18_per_ohm_m_s": {"300 K": [0.05, 0.5, 4.8, null], "600 K": [0.049, 0.49, 4.7, null], "900 K": [0.047, 0.47, 4.6, null]}, "conductivity_over_relaxation_time_by_axis_1e18_per_ohm_m_s": {"best conducting": {"300 K": [0.055, 0.55, 5.3, null], "600 K": [0.054, 0.53, 5.2, null], "900 K": [0.052, 0.52, 5.1, null]}, "second": {"300 K": [0.049, 0.49, 4.7, null], "600 K": [0.048, 0.48, 4.6, null], "900 K": [0.046, 0.46, 4.5, null]}, "third": {"300 K": [0.046, 0.46, 4.4, null], "600 K": [0.045, 0.45, 4.3, null], "900 K": [0.043, 0.43, 4.2, null]}}, "fermi_level_above_the_conduction_band_bottom_eV": {"300 K": [-0.06, 0.01, 0.13, null], "600 K": [-0.18, -0.05, 0.12, null], "900 K": [-0.31, -0.13, 0.09, null]}, "conductivity_mass_in_electron_masses": {"300 K": [0.56, 0.56, 0.58, null], "600 K": [0.58, 0.58, 0.6, null], "900 K": [0.6, 0.6, 0.62, null]}, "seebeck_mass_in_electron_masses": {"300 K": [0.55, 0.55, 0.56, null], "600 K": [0.56, 0.56, 0.56, null], "900 K": [0.56, 0.56, 0.56, null]}, "highest_power_factor_over_relaxation_time_1e10_W_per_m_K2_s": {"300 K": 3.1, "600 K": 8.4, "900 K": 15}, "doping_at_that_power_factor_per_cm3": {"300 K": 4e+19, "600 K": 1e+20, "900 K": 2e+20}, "seebeck_coefficient_at_that_power_factor_microvolt_per_K": {"300 K": -133, "600 K": -136, "900 K": -140}, "gap_of_these_bands_eV": 7.79}, "structure": {"cell": {"a": 18.437, "b": 4.078, "c": 11.54, "beta": 128.23}, "sites": [["Ba", "2a", 0, 0, 0], ["Ba", "2a", 0.0045, 0, 0.5017], ["Ba", "2a", 0.2978, 0, 0.0508], ["Sr", "2a", 0.3107, 0, 0.5657], ["Mg", "2a", 0.5651, 0, 0.7959], ["Mg", "2a", 0.5645, 0, 0.2948], ["Mg", "2a", 0.7357, 0, 0.2246], ["Mg", "2a", 0.7368, 0, 0.7118], ["F", "2a", 0.0662, 0, 0.2939], ["F", "2a", 0.0724, 0, 0.7984], ["F", "2a", 0.2303, 0, 0.212], ["F", "2a", 0.2334, 0, 0.6995], ["F", "2a", 0.4524, 0, 0.5863], ["F", "2a", 0.4513, 0, 0.0855], ["F", "2a", 0.4791, 0, 0.8396], ["F", "2a", 0.482, 0, 0.3459], ["F", "2a", 0.6193, 0, 0.1908], ["F", "2a", 0.6258, 0, 0.6991], ["F", "2a", 0.6745, 0, 0.0031], ["F", "2a", 0.676, 0, 0.4977], ["F", "2a", 0.8095, 0, 0.4383], ["F", "2a", 0.8153, 0, 0.9257], ["F", "2a", 0.846, 0, 0.2355], ["F", "2a", 0.8474, 0, 0.7217]], "relaxed_in": "r²SCAN", "starting_structure": "a calculated one from the Materials Project"}, "ground_state": {"method": "r²SCAN", "program": "dft", "energy_above_hull_meV_per_atom": 14, "magnetic_order": "none"}, "notes_on_the_results": {"notes": ["The bands have a gap of 7.79 eV, against a gap of 7.80 eV without spin–orbit coupling.", "Within 0.3 eV of their bottom, the conduction bands have minima at Γ (one valley).", "The sums count the calculated bands' states within 1.2 eV of the band edges, with BoltzTraP2's limit on the Fermi function's argument (fd._FD_XMAX) set to 60. For the second set, our script finds the mean squared velocity at each energy in bins of 0.005 meV, on up to eight randomly shifted k-meshes.", "BoltzTraP2 interpolated the bands from 374 k-points that symmetry leaves distinct, and misses further points near the edges by about 1 meV. The crystal's lattice planes lie up to 9.1 Å apart, so each k-point near a band edge was put on a line of 12 across the zone, at right angles to those planes. As a check, the sums were repeated with lines of half as many, and with a Fourier series that is smoother from one line to the next, each time with other random shifts. That changes the given tables of Seebeck coefficients and conductivities by 1% or less, with a coefficient's size taken as at least 86 μV/K and at most 500.", "A null Seebeck coefficient at one doping is where the Fermi level would lie over 0.5 eV beyond the gap, which wasn't calculated."]}, "run_times": {"this_property": ["r²SCAN+SOC single point with band energies, 3 runs (24 atoms, 24 k-points): from 28 s (bands at 26 k-points) to 2.7 min (bands at 88 k-points) on 16 vCPUs, summing to 4.8 min.", "r²SCAN+SOC single point with band energies, 2 runs (24 atoms, 24 k-points): 5.6 min (bands at 134 k-points) and 8.5 min (bands at 133 k-points) on 16 vCPUs (Intel Xeon).", "BoltzTraP2, band interpolation and Boltzmann transport, 3 runs (24 atoms, 58 bands): from 65 s to 1.8 min (both of those: 374 irreducible k-points) on 4 vCPUs (AMD EPYC), summing to 4.3 min.", "BoltzTraP2, band interpolation and search for valleys (24 atoms, 58 bands, 113 irreducible k-points): 5 s on 4 vCPUs (AMD EPYC).", "Together these used 5.3 vCPU-hours."]}}